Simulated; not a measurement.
{"formula": "Ag2AuZn8", "space_group": "C2/m", "property": "relaxed structure and formation energy", "method": {"name": "r²SCAN", "program": "dft", "known_error": "On alloys and other crystals with few anions or none in our tests, it missed measured formation enthalpies by 0.05 eV per atom and volumes by 1.5% on average. Its competing phases and elements may have used any of our builds. Put on one zero, their energies agreed within 0.13 meV per atom in nine of ten, but about one magnetic run in fifty ended in another state."}, "notes": ["A learned potential took the relaxation's first steps, and DFT finished it. No distortion of lower symmetry was looked for, except any that an order of spins or orbitals brings, so the crystal may be unstable against one.", "The values with spin–orbit coupling rest on a further run, with no atom moved. All the others leave it out.", "The hull is built from a list of measured and predicted phases of these elements, in the same method. Most of those were relaxed by a learned potential and then loosely by DFT, which in a few left the potential's cell as it was.", "In our tests the cohesive energies of 22 transition metals missed by 0.4 eV per atom on average, and a compound carries its elements' errors in proportion.", "The states at the Fermi level are averaged over about 0.1 eV.", "A label such as Zn1 counts that element's sites, in the structure's order.", "The formation energy is relative to fcc Ag, fcc Au and hcp Zn.", "Our list of phases has no other structure of this formula, so none was compared."], "values": {"formation_energy_eV_per_atom": 0.009, "energy_above_hull_meV_per_atom": 102, "cohesive_energy_eV_per_atom": 1.89, "band_gap_eV": 0.0, "states_at_fermi_level_per_eV_per_atom": 0.24, "unenhanced_sommerfeld_coefficient_mJ_per_K2_per_mol_of_atoms": 0.57, "density_g_per_cm3": 8.76, "volume_Å3_per_atom": 16.13, "magnetic_order": "none", "formation_energy_with_spin_orbit_eV_per_atom": 0.005, "band_gap_with_spin_orbit_eV": 0.0, "states_at_fermi_level_with_spin_orbit_per_eV_per_atom": 0.24, "dimensions_of_bonding": 3, "is_polar": false, "nearest_neighbours_Å": {"Zn–Zn": 2.47, "Au–Zn": 2.58, "Ag–Zn": 2.65}, "neighbours": {"Ag": "10 Zn (8 at 2.65 to 2.71 and 2 at 3.20 Å)", "Au": "8 Zn (2 at 2.58, 2 at 2.67 and 4 at 2.68 Å)", "Zn1": "4 Zn (2 at 2.63 and 2 at 2.72 Å), 4 Ag (2 at 2.65 and 2 at 3.20 Å) and 1 Au at 2.67 Å", "Zn2": "6 Zn at 2.47 to 2.69 Å, 1 Au at 2.58 Å and 2 Ag at 2.71 Å", "Zn3": "6 Zn at 2.58 to 2.77 Å, 1 Au at 2.68 Å and 2 Ag at 2.69 and 2.70 Å"}, "shortest_distances_of_other_pairs_Å": {"Ag–Ag": 3.48, "Ag–Au": 4.0}, "lowest_mixture_of_other_formulas": [{"formula": "AgZn2", "space_group": "Fd-3m", "share_of_atoms": 0.455, "formation_energy_eV_per_atom": -0.048, "structure_is_by_analogy": true}, {"formula": "AuZn3", "space_group": "Pm-3n", "share_of_atoms": 0.364, "formation_energy_eV_per_atom": -0.18, "structure_is_from": "the Materials Project"}, {"formula": "AgZn5", "space_group": "P-62m", "share_of_atoms": 0.182, "formation_energy_eV_per_atom": -0.032, "structure_is_from": "OQMD"}], "energy_above_that_mixture_meV_per_atom": 102}, "structure": {"cell": {"a": 6.466, "b": 12.181, "c": 4.906, "beta": 113.35}, "sites": [["Ag", "4g", 0, 0.3023, 0], ["Au", "2c", 0, 0, 0.5], ["Zn", "4h", 0, 0.2192, 0.5], ["Zn", "4i", 0.4349, 0, 0.7271], ["Zn", "8j", 0.2146, 0.1134, 0.2239]], "relaxed_in": "r²SCAN", "before_relaxation": {"source": "a calculated one from the Alexandria database", "space_group": "C2/m", "cell": {"a": 6.575, "b": 12.385, "c": 4.953, "beta": 113.67}, "sites": [["Ag", "4g", 0, 0.3035, 0], ["Au", "2c", 0, 0, 0.5], ["Zn", "4h", 0, 0.2195, 0.5], ["Zn", "4i", 0.4335, 0, 0.7243], ["Zn", "8j", 0.2117, 0.1128, 0.2151]]}}, "notes_on_the_results": {"notes": ["No lower state came from starting with parallel spins."]}, "run_times": {"relaxation_and_ground_state": ["The learned potential PET-MAD, first guess at the structure, which DFT may not use (11 atoms): 14 s on 4 vCPUs (AMD EPYC).", "r²SCAN single point, 2 runs (11 atoms): 14 s (48 k-points, spin-polarised) and 18 s (189 k-points, light settings) on 4 vCPUs (Intel Xeon).", "r²SCAN single point, 3 runs (11 atoms): from 5 s (189 k-points, spin-polarised, light settings) to 17 s (576 k-points) on 16 vCPUs, summing to 38 s.", "r²SCAN relaxation, 2 runs (11 atoms): 9 s (240 k-points, 6 steps) and 14 s (576 k-points, 5 steps) on 16 vCPUs (AMD EPYC).", "r²SCAN single point with band energies (11 atoms, 288 k-points, bands at 378 k-points): 14 s on 16 vCPUs (AMD EPYC).", "r²SCAN single point with density of states (11 atoms, 105 k-points, 840-point k-mesh for the density of states): 17 s on 16 vCPUs (Intel Xeon).", "r²SCAN+SOC single point with density of states (11 atoms, 105 k-points, 840-point k-mesh for the density of states): 23 s on 16 vCPUs (AMD EPYC).", "Together these used 34 vCPU-minutes."]}}